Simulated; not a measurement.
{"formula": "ZnTi2Sn2O7", "space_group": "C2/c", "property": "Bader charges", "method": {"name": "r²SCAN+rVV10, with Bader's analysis of the density", "program": "our DFT code", "known_error": "In our tests on over 100 crystals, our DFT code's and VASP's mean charges of an element differed by 0.01 e in the median, and by about 0.3 e at most, in perchlorates, where our DFT code's match a calculation with all the electrons."}, "notes": ["A Bader charge is not an oxidation state: in a salt it's usually smaller, and in an alloy it also counts how the atoms share the space.", "Our own script averages the atoms' charges, and gives any maximum of the density on a bond between two like atoms of a non-metal or metalloid to those atoms.", "The values leave out spin–orbit coupling.", "The remaining notes are on the crystal's structure and ground state.", "In a wide-gap oxide of Ti, V, Nb, Ta, Mo or W, the gap in r²SCAN+rVV10 is typically 0 to 15% below the measured edge of absorption, by our tests."], "structure": {"cell": {"a": 8.913, "b": 10.092, "c": 9.061, "beta": 112.84}, "sites": [["Zn", "4e", 0, 0.2312, 0.25], ["Ti", "8f", 0.1151, 0.2123, 0.6276], ["Sn", "8f", 0.2199, 0.5111, 0.4766], ["O", "4e", 0, 0.8331, 0.25], ["O", "8f", 0.0564, 0.1206, 0.4395], ["O", "8f", 0.1185, 0.3855, 0.5917], ["O", "8f", 0.18, 0.3565, 0.2856]], "relaxed_in": "r²SCAN+rVV10", "starting_structure": "a calculated one from the Alexandria database"}, "values": {"mean_charges_e": {"Zn": 1.34, "Ti": 2.22, "Sn": 1.44, "O": -1.24}, "mean_basin_volumes_Å3": {"Zn": 10.6, "Ti": 8.4, "Sn": 24.5, "O": 15.9}}, "ground_state": {"method": "r²SCAN+rVV10", "program": "our DFT code", "energy_above_hull_meV_per_atom": 161, "magnetic_order": "none"}, "run_times": {"this_property": ["Our DFT code, r²SCAN+rVV10 single point with Bader charges (24 atoms, 96 k-points): 22 s on 16 vCPUs (AMD EPYC)."]}}